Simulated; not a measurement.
{"formula": "CdCrO4", "space_group": "Cmcm", "property": "Seebeck coefficient against doping and temperature", "of": {"carriers": "holes"}, "method": {"name": "Boltzmann equation at a constant relaxation time, on r²SCAN's bands with spin–orbit coupling", "program": "The DFT code and BoltzTraP2 26.3.1", "known_error": "In our only tests with gaps over 1 eV in r²SCAN, on three oxides and TiCoSb, whose gaps reach 2.2 eV, it fell short of all 14 measured coefficients, typically by a third."}, "notes": ["BoltzTraP2 interpolated the bands from 109 k-points that symmetry leaves distinct, and misses further points near the edges by about 2 meV.", "Each mass is that of one parabolic band with as many holes and the same conductivity or Seebeck coefficient.", "The values without an axis are for grains of all orientations side by side.", "While one sign of carrier conducts, the coefficient depends on how the relaxation time changes with energy, and not on its length. The second set of values has scattering in proportion to the density of states, which in doped crystals missed measurements by more, nearly always falling short, and sometimes had the wrong sign.", "Doping only moves the Fermi level in the static crystal's bands, which is crude at 10²¹ per cm³. Phonon drag and polarons are left out, and whether the crystal can be so doped or so heated isn't calculated.", "The remaining notes are on the crystal's structure and ground state.", "The gap in r²SCAN is typically 20 to 30% too narrow, by our tests."], "structure": {"cell": {"a": 5.678, "b": 8.697, "c": 6.963}, "sites": [["Cd", "4a", 0, 0, 0], ["Cr", "4c", 0, 0.361, 0.25], ["O", "8f", 0, 0.2555, 0.0596], ["O", "8g", 0.2424, 0.4709, 0.25]], "relaxed_in": "r²SCAN", "starting_structure": "a calculated one from the Materials Project"}, "values": {"net_doping_per_cm3": [1e+18, 1e+19, 1e+20, 1e+21], "seebeck_coefficient_microvolt_per_K": {"300 K": [546, 350, 170, 84], "600 K": [680, 482, 293, 152], "900 K": [766, 568, 373, 200]}, "seebeck_coefficient_with_scattering_by_density_of_states_microvolt_per_K": {"300 K": [482, 286, 108, -7], "600 K": [580, 382, 190, 40], "900 K": [652, 454, 259, 88]}, "seebeck_coefficient_by_axis_microvolt_per_K": {"a": {"300 K": [538, 341, 157, 48], "600 K": [648, 450, 260, 124], "900 K": [746, 548, 354, 196]}, "b": {"300 K": [545, 348, 170, 95], "600 K": [686, 489, 300, 156], "900 K": [766, 568, 373, 196]}, "c": {"300 K": [557, 361, 182, 95], "600 K": [699, 501, 311, 162], "900 K": [778, 580, 384, 205]}}, "conductivity_over_relaxation_time_1e18_per_ohm_m_s": {"300 K": [0.017, 0.17, 1.6, 11], "600 K": [0.013, 0.13, 1.3, 10], "900 K": [0.01, 0.1, 1.0, 8.8]}, "conductivity_over_relaxation_time_by_axis_1e18_per_ohm_m_s": {"a": {"300 K": [0.018, 0.18, 1.6, 8.0], "600 K": [0.012, 0.12, 1.1, 6.9], "900 K": [0.0079, 0.078, 0.76, 6.0]}, "b": {"300 K": [0.017, 0.17, 1.6, 12], "600 K": [0.014, 0.14, 1.3, 11], "900 K": [0.011, 0.11, 1.0, 9.3]}, "c": {"300 K": [0.017, 0.17, 1.6, 14], "600 K": [0.015, 0.15, 1.5, 13], "900 K": [0.012, 0.12, 1.2, 11]}}, "fermi_level_below_the_valence_band_top_eV": {"300 K": [-0.1, -0.04, 0.04, 0.17], "600 K": [-0.27, -0.15, -0.02, 0.13], "900 K": [-0.48, -0.3, -0.12, 0.08]}, "conductivity_mass_in_electron_masses": {"300 K": [1.6, 1.6, 1.7, 2.5], "600 K": [2.1, 2.1, 2.2, 2.7], "900 K": [2.7, 2.7, 2.8, 3.2]}, "seebeck_mass_in_electron_masses": {"300 K": [1.5, 1.5, 1.6, 2.9], "600 K": [2.1, 2.1, 2.2, 3.1], "900 K": [2.7, 2.8, 2.8, 3.2]}, "highest_power_factor_over_relaxation_time_1e10_W_per_m_K2_s": {"300 K": 8.1, "600 K": 24, "900 K": 35}, "doping_at_that_power_factor_per_cm3": {"300 K": 1e+21, "600 K": 1e+21, "900 K": 1e+21}, "seebeck_coefficient_at_that_power_factor_microvolt_per_K": {"300 K": 84, "600 K": 152, "900 K": 200}, "with_a_coefficient_of_at_least_100_microvolt_per_K": {"highest_power_factor_over_relaxation_time_1e10_W_per_m_K2_s": {"300 K": 5.4}, "doping_at_that_power_factor_per_cm3": {"300 K": 4e+20}, "seebeck_coefficient_at_that_power_factor_microvolt_per_K": {"300 K": 100}}, "gap_of_these_bands_eV": 2.45}, "ground_state": {"method": "r²SCAN", "program": "dft", "energy_above_hull_meV_per_atom": 0, "magnetic_order": "none"}, "notes_on_the_results": {"notes": ["The bands have a gap of 2.45 eV, against a gap of 2.45 eV without spin–orbit coupling.", "Within 0.3 eV of their top, the valence bands have maxima at the zone-boundary point k = (0, 1, 0) (one valley) and at the zone-boundary point k = (0, 1, 0) (one valley, 0.17 eV lower). Here k is in the reciprocal axes of the conventional cell. Valleys with a barrier of under 15 meV between them count as one.", "The highest power factor is sought among the dopings of 10¹⁷ to 10²¹ per cm³ that give the coefficient the carriers' own sign, and leave the Fermi level within 0.5 eV of the gap. At 300, 600 and 900 K it is still rising at one of those limits. At 300 K its coefficient is under 100 μV/K in size, so the carriers' own conduction of heat would leave a poor thermoelectric."]}, "run_times": {"this_property": ["r²SCAN+SOC single point with band energies, 2 runs (12 atoms, 48 k-points): 13 s (bands at 52 k-points) and 16 s (bands at 85 k-points) on 16 vCPUs (AMD EPYC).", "BoltzTraP2, band interpolation and Boltzmann transport (12 atoms, 10 bands, 109 irreducible k-points): 5 s on 4 vCPUs (Intel Xeon).", "BoltzTraP2, band interpolation and search for valleys (12 atoms, 10 bands, 109 irreducible k-points): 2 s on 4 vCPUs (Intel Xeon).", "Together these used 8.2 vCPU-minutes."]}}